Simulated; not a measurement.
{"material": "amorphous Sb₃₈Te₆₂", "family": "selector and phase-change alloys", "design": {"base": "Sb", "second": "Te", "second_percent": 62, "third": null, "third_percent": 0, "fourth": null, "fourth_percent": 0}, "nominal_atomic_percent": {"Sb": 38.0, "Te": 62.0}, "method": "One cell of this glass, which learned potentials quenched from the melt and DFT then relaxed. One cell's values scatter about the glass's. The melts were cooled under a load, which was chosen to bring six trial glasses near their measured densities. So fast a quench leaves more disorder than a real glass has, and the composition may really crystallise or unmix. The cells were relaxed in r²SCAN+rVV10 at one k-point, without spin, first by VASP and then more tightly by our DFT code, which moved this cell's atoms by up to 0.63 Å. The density, the neighbours, the spectrum and HSE06's levels are our DFT code's, of the cells as it left them. The moduli, the formation energy and any dielectric constant are VASP's, of the cells as VASP had left them. A cell counts as relaxed if no force is over 0.15 eV/Å. A learned potential proposes how the ions follow a strain or a field, and directions in which it slides are pinned. That can leave one cell's modulus a fifth too high. The moduli are Voigt's averages, an upper bound. Neighbours are counted within 0.4 Å of the sum of their covalent radii but not across four-membered rings, and their means are over the atoms. The mean bond length averages each kind of bond's median. The formation energy is from the elements' crystals and molecules, whose runs had their own cutoff and k-meshes, with no correction. The electrons' responses are plain r²SCAN's. The spectrum is our DFT code's, of independent electrons on a 2×2×2 mesh, with the empty bands raised by HSE06's shift. Tauc's line is fitted where α is 100,000 to 400,000 per cm. The index is at 1550 nm, from that spectrum alone. The index leaves out the defects' absorption, below the Tauc gap or under 0.25 eV in r²SCAN. From that cut up to the foot of the range of Tauc's fit, or to 0.2 eV above the cut if that is higher, ε₂ is capped by a curve of Tauc's form, (1 − cut/E)², which is scaled to meet the spectrum there, so that ε₂ falls to zero with no step. That shape is a choice. The cut, and the share of ε₂ that the cap keeps, are the whole glass's. A nearly gapless cell's index can be a fifth from the others'. In plain r²SCAN this cell's gap is 0.76 eV at Γ, but 0.31 eV on the spectrum's mesh, so a gap at Γ overstates its band gap.", "check_against_measurements": {"summary": "Against measurements on chalcogenide films and glasses, this method's mean error, and its root-mean-square error in a change, were: density 3% low and 4% (32 cases, and 1 with no value); Young's modulus 14% low and 20% (32 cases); index 7% high and 11% (18 cases); dielectric constant κ 4% high and 24% (8 cases, and 2 with no value); Tauc gap 22% low and 29% (27 cases). Over amorphous materials of all sorts, they were 1% high and 2% for 50 bond lengths, and 1% high and 13% for 53 coordination numbers. Between like materials the Tauc gap did no better than predicting no change. There were too few cases to judge dielectric constant κ. No formation energy or thermal conductivity was compared. The check didn't have the cap on the spectrum, or our DFT code's relaxation, spectra and levels, so the errors with those are untested.", "properties": {"density": {"bar": "met", "least_change_taken_as_resolved": "10%"}, "Young's modulus": {"bar": "missed, with an error in a change of 20%, against a bar of 13% and 44% for predicting no change", "least_change_taken_as_resolved": "22%"}, "refractive index": {"bar": "missed, with an error in a change of 11%, against a bar of 3.5% and 22% for predicting no change", "least_change_taken_as_resolved": "13%"}, "mean bond length": {"bar": "missed, with an error in a change of 2.7% among films, against a bar of 2% and 22% for predicting no change", "least_change_taken_as_resolved": "4%"}, "mean coordination number": {"bar": "missed, with an error in a change of 13% (15% among films), against a bar of 10% and 69% for predicting no change", "least_change_taken_as_resolved": "17%"}}, "failed": {"Tauc gap, between like materials": "an error in a change of 29%, against a bar of 9% and 24% for predicting no change"}}, "atoms_in_the_cell": {"Sb": 38, "Te": 62}, "density_g_per_cm3": 5.793, "youngs_modulus_gpa": null, "mean_coordination": 2.64, "mean_bond_length_angstrom": 2.881, "formation_energy_ev_per_atom": 0.013, "refractive_index": 4.693, "tauc_gap_ev": 0.808, "bulk_modulus_gpa": null, "shear_modulus_gpa": null, "hse06_gap_between_levels_at_gamma_ev": 1.012, "failures": ["It gave no response to a field. As VASP had left it, its gap in r²SCAN is under 0.25 eV, which is too narrow for a finite field."], "structure_from_the_learned_potential": {"cubic_cell_side_angstrom": 15.06, "positions_angstrom": {"Sb": [[10.694, 1.799, 11.11], [13.017, 9.023, 11.052], [4.713, 9.705, 8.54], [13.55, 3.731, 0.638], [2.557, 10.932, 10.203], [6.288, 12.863, 9.981], [5.433, 6.188, 4.755], [12.01, 2.172, 7.467], [0.05, 0.938, 10.216], [10.841, 7.329, 14.206], [4.536, 2.769, 0.308], [14.958, 9.789, 3.476], [2.482, 3.797, 8.084], [12.48, 13.597, 2.419], [11.185, 2.825, 4.061], [6.084, 3.327, 4.457], [9.307, 0.562, 14.73], [3.797, 14.648, 12.995], [1.786, 7.445, 7.19], [5.42, 6.839, 12.063], [1.533, 11.608, 5.04], [0.544, 0.232, 0.095], [8.77, 8.507, 10.289], [9.078, 2.228, 7.334], [7.069, 12.032, 13.734], [10.394, 9.962, 2.868], [7.75, 4.91, 14.395], [12.863, 11.222, 14.323], [3.586, 0.637, 5.596], [12.805, 13.619, 12.625], [6.35, 9.454, 2.556], [0.699, 4.79, 11.557], [11.641, 9.665, 7.236], [14.44, 11.604, 7.702], [7.648, 9.866, 6.313], [0.334, 7.755, 14.177], [0.222, 3.573, 4.654], [12.594, 6.541, 3.541]], "Te": [[2.236, 9.386, 0.468], [14.68, 12.221, 1.174], [2.551, 5.323, 5.47], [2.348, 8.207, 2.956], [14.993, 5.602, 2.235], [10.814, 4.037, 9.298], [3.622, 5.326, 1.062], [10.368, 9.667, 12.454], [8.453, 14.517, 9.166], [3.525, 14.318, 2.365], [13.526, 2.499, 11.877], [3.484, 11.643, 2.942], [12.342, 14.958, 9.15], [14.365, 8.157, 5.729], [11.624, 7.485, 9.034], [13.769, 1.812, 2.797], [1.595, 13.1, 8.615], [12.803, 6.047, 12.736], [10.006, 13.875, 12.548], [2.565, 2.702, 10.97], [12.729, 0.378, 14.892], [2.322, 7.193, 12.02], [0.499, 14.129, 4.181], [8.209, 5.951, 11.355], [7.775, 7.087, 3.156], [10.475, 12.199, 0.962], [12.527, 11.692, 9.988], [6.945, 13.865, 0.773], [12.904, 4.816, 5.869], [4.256, 14.823, 10.181], [4.303, 6.54, 9.082], [3.644, 9.288, 5.926], [5.574, 7.047, 0.032], [0.96, 14.11, 12.544], [0.772, 1.751, 7.077], [10.149, 3.181, 13.598], [12.657, 8.524, 0.999], [9.358, 11.219, 8.072], [10.817, 4.728, 1.962], [4.219, 11.922, 13.527], [6.286, 9.582, 11.436], [3.145, 2.521, 3.48], [5.623, 3.8, 12.828], [0.032, 5.292, 8.849], [5.868, 14.824, 4.039], [7.573, 1.687, 10.614], [7.796, 9.607, 0.127], [1.167, 2.961, 14.612], [13.599, 14.215, 6.229], [0.224, 10.286, 12.927], [8.605, 14.934, 5.61], [5.22, 2.388, 7.14], [5.556, 12.246, 7.331], [9.723, 0.467, 3.136], [9.987, 8.117, 5.511], [7.959, 11.431, 3.925], [6.931, 0.344, 13.113], [12.22, 11.423, 4.444], [0.463, 9.284, 9.255], [7.168, 3.001, 1.433], [6.55, 6.169, 7.437], [8.859, 4.236, 5.377]]}}, "structure_relaxed_by_dft": {"cubic_cell_side_angstrom": 15.317, "positions_angstrom": {"Sb": [[10.611, 2.098, 11.276], [13.337, 9.3, 11.209], [4.574, 9.899, 8.862], [13.836, 3.847, 0.675], [2.692, 11.422, 10.609], [7.023, 12.835, 10.296], [5.287, 6.434, 4.951], [11.753, 2.35, 7.454], [14.222, 0.378, 10.353], [11.174, 7.447, 14.142], [4.558, 2.869, 0.385], [0.312, 9.693, 3.56], [2.859, 3.752, 8.275], [12.916, 13.712, 2.544], [11.189, 3.154, 4.06], [6.013, 3.599, 4.453], [9.436, 0.389, 14.78], [4.098, 14.058, 13.874], [1.613, 7.381, 7.463], [5.624, 6.88, 12.244], [1.446, 11.728, 5.323], [0.565, 0.204, 0.267], [8.96, 8.824, 10.537], [8.84, 2.612, 7.444], [7.344, 11.897, 14.06], [10.625, 10.348, 2.822], [8.006, 4.938, 14.642], [13.293, 11.322, 14.632], [3.699, 0.579, 4.852], [13.227, 13.834, 12.714], [6.45, 9.82, 2.435], [0.969, 4.654, 11.68], [11.874, 9.907, 7.407], [14.787, 11.775, 8.106], [8.017, 9.862, 6.281], [0.451, 7.77, 14.317], [15.296, 3.564, 4.835], [13.012, 6.788, 3.519]], "Te": [[2.216, 9.32, 0.673], [15.045, 12.398, 1.206], [2.368, 5.311, 5.64], [2.625, 8.126, 3.16], [0.016, 5.659, 2.298], [10.583, 4.265, 9.241], [3.511, 5.498, 0.424], [10.618, 9.918, 12.664], [8.007, 15.187, 9.066], [3.414, 14.183, 2.347], [13.411, 2.62, 11.743], [3.923, 12.053, 4.068], [11.731, 15.292, 9.043], [14.687, 8.397, 5.913], [11.967, 7.768, 9.237], [13.67, 1.937, 2.743], [1.592, 13.423, 8.982], [13.165, 6.399, 12.564], [10.432, 14.216, 12.486], [2.912, 2.759, 11.122], [13.131, 0.323, 14.946], [2.283, 7.216, 12.083], [0.473, 14.335, 4.226], [8.436, 6.271, 11.601], [7.579, 7.431, 3.407], [10.837, 12.512, 0.969], [12.653, 11.95, 10.103], [7.285, 13.979, 0.668], [13.178, 5.059, 5.881], [4.479, 14.008, 11.0], [4.32, 6.192, 9.1], [3.496, 9.496, 6.232], [5.654, 7.173, 15.184], [1.397, 14.372, 13.116], [15.275, 1.883, 7.436], [10.357, 3.289, 13.895], [12.866, 8.707, 0.811], [9.557, 11.462, 8.022], [11.033, 5.22, 2.081], [4.573, 11.331, 14.43], [6.5, 9.783, 11.647], [3.298, 2.843, 3.154], [5.917, 3.949, 12.968], [0.094, 5.14, 8.983], [6.184, 15.164, 3.751], [7.209, 1.972, 10.889], [8.259, 9.644, 0.257], [1.047, 2.961, 14.849], [14.103, 14.824, 6.405], [0.435, 10.419, 13.317], [8.484, 0.174, 5.421], [5.177, 2.33, 6.952], [5.817, 12.176, 7.824], [10.033, 0.631, 3.175], [10.341, 8.313, 5.633], [8.152, 11.626, 3.983], [7.08, 0.419, 13.257], [12.544, 11.611, 4.489], [0.575, 9.564, 9.531], [7.166, 3.202, 1.46], [6.589, 6.224, 7.501], [8.833, 4.519, 5.377]]}}, "structure_as_vasp_had_left_it": {"cubic_cell_side_angstrom": 15.292, "positions_angstrom": {"Sb": [[10.612, 2.095, 11.288], [13.369, 9.197, 11.169], [4.707, 9.917, 8.75], [13.798, 3.709, 0.66], [2.729, 11.393, 10.466], [7.005, 12.85, 10.164], [5.322, 6.435, 4.937], [11.902, 2.308, 7.508], [14.241, 0.319, 10.436], [11.123, 7.462, 14.152], [4.521, 2.854, 0.495], [0.065, 9.737, 3.562], [2.441, 3.804, 8.112], [12.904, 13.652, 2.558], [11.195, 3.031, 4.072], [6.009, 3.564, 4.553], [9.429, 0.337, 14.785], [4.063, 14.134, 13.667], [1.678, 7.517, 7.439], [5.68, 6.902, 12.201], [1.365, 11.649, 5.329], [0.589, 0.191, 0.205], [9.025, 8.807, 10.495], [8.97, 2.54, 7.392], [7.286, 11.938, 13.987], [10.583, 10.257, 2.757], [7.947, 4.94, 14.697], [13.264, 11.278, 14.637], [3.615, 0.628, 5.048], [13.175, 13.777, 12.695], [6.467, 9.777, 2.434], [0.922, 4.756, 11.663], [11.859, 9.85, 7.377], [14.712, 11.816, 7.987], [7.969, 9.945, 6.281], [0.539, 7.828, 14.388], [0.106, 3.498, 4.788], [13.031, 6.665, 3.534]], "Te": [[2.403, 9.302, 0.721], [15.075, 12.358, 1.229], [2.424, 5.468, 5.544], [2.361, 8.038, 3.193], [0.021, 5.612, 2.162], [10.651, 4.244, 9.254], [3.546, 5.522, 0.605], [10.687, 9.934, 12.634], [8.067, 15.243, 9.075], [3.388, 14.255, 2.423], [13.454, 2.618, 11.737], [3.804, 11.997, 3.988], [11.755, 15.21, 9.09], [14.587, 8.303, 5.889], [11.889, 7.69, 9.189], [13.782, 1.833, 2.823], [1.586, 13.414, 8.879], [13.164, 6.376, 12.656], [10.371, 14.163, 12.45], [2.734, 2.781, 10.83], [13.104, 0.31, 14.935], [2.399, 7.204, 12.199], [0.262, 14.172, 4.408], [8.524, 6.27, 11.628], [7.656, 7.388, 3.335], [10.81, 12.467, 0.932], [12.686, 11.893, 10.112], [7.223, 13.949, 0.693], [13.219, 4.945, 5.886], [4.456, 14.084, 10.815], [4.237, 6.546, 9.185], [3.614, 9.425, 6.142], [5.693, 7.155, 15.211], [1.332, 14.37, 12.97], [0.533, 1.816, 7.187], [10.314, 3.238, 13.913], [12.822, 8.7, 0.86], [9.568, 11.467, 8.037], [11.077, 5.059, 2.059], [4.494, 11.417, 14.262], [6.526, 9.796, 11.563], [3.276, 2.861, 3.237], [5.883, 3.969, 12.986], [0.027, 5.465, 9.042], [6.062, 15.129, 3.874], [7.245, 2.031, 10.931], [8.184, 9.642, 0.176], [1.094, 2.945, 14.767], [13.705, 14.471, 6.552], [0.38, 10.397, 13.202], [8.516, 0.092, 5.468], [4.984, 2.402, 7.11], [5.822, 12.316, 7.65], [9.982, 0.542, 3.158], [10.268, 8.331, 5.572], [8.15, 11.641, 3.928], [7.044, 0.454, 13.301], [12.48, 11.512, 4.444], [0.643, 9.527, 9.461], [7.136, 3.202, 1.575], [6.506, 6.3, 7.565], [8.861, 4.476, 5.348]]}}, "notes_on_the_results": {"why_null": "Values of youngs_modulus_gpa, bulk_modulus_gpa and shear_modulus_gpa that aren't known to be sound are left out."}, "run_times": ["melt and quench on a learned NEP in LAMMPS, and an anneal on PET-MAD-S 1.6, 6 runs (100 atoms): 1,080 to 1,484 s each on 4 vCPUs (AMD EPYC).", "r²SCAN+rVV10 relaxation in our DFT code, 6 runs (100 atoms): 69 to 336 s each on 8 vCPUs (AMD EPYC, Intel Xeon).", "r²SCAN optical spectrum and HSE06 levels in our DFT code, 6 runs (100 atoms): 127 to 329 s each on 16 vCPUs (AMD EPYC, Intel Xeon)."]}